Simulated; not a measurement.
{"formula": "Np6PuO12", "space_group": "R-3", "property": "band gap", "method": {"name": "HSE06, without phonons or spin–orbit coupling", "program": "dft", "known_error": "We have no test on such magnets, and in our tests on four magnetic dioxides of actinides HSE06 missed the measured gap by 0.3 eV on average."}, "notes": ["The least direct gap is taken within one spin.", "HSE06 with spin–orbit coupling isn't set up here for magnets.", "Spin–orbit coupling, which is left out, splits a partly filled f shell, and may change this gap markedly.", "Coordinates of k are in the reciprocal axes of the conventional cell.", "The remaining notes are on the crystal's structure and ground state.", "A partly filled 5f shell has several states in r²SCAN, and a calculation can end in one that is up to 0.1 eV per atom above the lowest, with another gap and another ranking of the magnetic orders.", "The ground state's moments on neptunium and plutonium are the spins alone, without the orbital moments that spin–orbit coupling brings. The real moments on neptunium and plutonium, and their order, may be quite different, or they may vanish.", "r²SCAN can give a metal moments that are too large, or that the real one lacks, and can choose the wrong order."], "caution": "The crystal's structure or ground state is in some doubt; see the notes after the results.", "structure": {"cell": {"a": 10.304, "c": 9.496}, "sites": [["Np", "18f", 0.0463, 0.2551, 0.6529], ["Pu", "3a", 0, 0, 0], ["O", "18f", 0.0364, 0.2203, 0.3983], ["O", "18f", 0.0383, 0.2184, 0.8952]], "relaxed_in": "r²SCAN", "starting_structure": "a calculated one from the Alexandria database"}, "values": {"band_gap_eV": 0.8, "gap_type": "indirect", "valence_top_at": "zone-boundary point k = (0.5, 0.5, 0)", "conduction_bottom_at": "zone-boundary point k = (0.5, 0, 0.5)", "least_direct_gap_eV": 0.83, "least_direct_gap_at": "Γ", "band_gap_with_spin_orbit_eV": null}, "ground_state": {"method": "r²SCAN", "program": "dft", "energy_above_hull_meV_per_atom": 8, "band_gap_eV": 0.0, "band_gap_with_spin_orbit_eV": 0.0, "magnetic_order": "ferromagnetic", "kind_of_order_is_decided_in_this_method": false}, "notes_on_the_results": {"notes": ["Both edges belong to the majority spin.", "The structure was relaxed as a metal's, since r²SCAN leaves it no gap.", "The remaining notes are on the crystal's structure and ground state.", "The magnetic order is undecided, since an order that lay near or below parallel spins in rougher runs has no final run on this structure.", "Relaxing the crystal in its magnetic order failed or led to another order, so its structure is not its own minimum.", "A distortion to a lower symmetry strains the crystal by up to 1.0% and shifts atoms by up to 0.09 Å, which is averaged out in the structure that is given.", "r²SCAN puts the filled 5f levels of neptunium and plutonium too high and the empty ones too low, which can close a gap, and then makes its magnetic order unreliable. Such salts are usually insulators, so the real crystal may well have a gap."]}, "run_times": {"this_property": ["HSE06 single point with band energies, with its SCF unconverged, 4 runs (19 atoms, 60 k-points, spin-polarised): from 63 s (bands at 17 k-points) to 3.6 min (bands at 7 k-points) on 32 vCPUs (AMD EPYC), summing to 9.8 min.", "PBEsol+U single point, with its SCF unconverged (19 atoms, 12 k-points, spin-polarised): 90 s on 4 vCPUs (AMD EPYC).", "PBEsol+U single point, 2 runs (19 atoms, 12 k-points, spin-polarised): 26 s to 8.1 min each on 4 vCPUs (AMD EPYC).", "PBEsol+U search for the lowest filling of the orbitals (19 atoms, 12 k-points, spin-polarised, light settings): 8.8 min on 4 vCPUs (AMD EPYC).", "HSE06 single point with band energies, 2 runs (19 atoms, 60 k-points, spin-polarised): 46 min (bands at 7 k-points) and 48 min (bands at 17 k-points) on 32 vCPUs (AMD EPYC).", "Together these used 57 vCPU-hours."]}}